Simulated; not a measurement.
{"series": "Pairs of Al on a site of Zn with a defect on a site of Zn in zinc-blende ZnTe, at the charge 0", "what_changes": "the partner", "about": "These values are gathered from the members' own records, and the series may have further members that aren't given here. A pair of members is compared in the methods that have both. The methods disagree on it if two put it in opposite orders, each by more than any stated margin, and it's otherwise too close to tell if one is within that margin. Signs are counted likewise. A percentage is null where the mean size is within the margin. Agreement between methods doesn't show that they're right.", "quantities": [{"quantity": "the relaxation volume, in Å³", "methods_and_checks": ["Plane-wave PAW DFT, from supercells' stresses, with each method on its own lattice. Against measurements, and as a share of their mean size, HSE06 missed the volumes of 12 dopants in Si, Ge, GaAs and diamond by 20% on average, the pressure shifts of 16 levels in Si, Ge, GaAs and InP by 19%, and the traceless dipoles of 6 defects in Si and diamond by 26%, with every clear sign right. Most of those levels' shifts are largely the band's own. No other host was checked, and so no oxide or nitride."], "members": [{"member": "Al on a site of Zn", "HSE06": 6.1, "DD-r²SCAN": 7.9, "r²SCAN": 8.4}, {"member": "a vacancy of Zn", "HSE06": -12.8, "DD-r²SCAN": -11.7, "r²SCAN": -12.8}], "agreement": {"margin": 0.7, "all methods": {"on_each_member's_sign": {"agree": 2, "disagree": 0}, "on_each_pair's_order": {"agree": 1, "disagree": 0}}, "DD-r²SCAN against HSE06": {"on_each_member's_sign": {"agree": 2, "disagree": 0}, "on_each_pair's_order": {"agree": 1, "disagree": 0}, "mean_difference": 1.45, "mean_absolute_difference_as_percent_of_the_mean_size": 15.3, "mean_absolute_difference_in_changes_between_members_as_percent_of_their_mean_size": 3.7}, "r²SCAN against HSE06": {"on_each_member's_sign": {"agree": 2, "disagree": 0}, "on_each_pair's_order": {"agree": 1, "disagree": 0}, "mean_difference": 1.15, "mean_absolute_difference_as_percent_of_the_mean_size": 12.2, "mean_absolute_difference_in_changes_between_members_as_percent_of_their_mean_size": 12.2}}}]}